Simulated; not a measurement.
{"formula": "Ba6Rh2AsBr3", "space_group": "C2/m", "property": "band gap", "method": {"name": "HSE06, without phonons or spin–orbit coupling, but for the values that name the coupling", "program": "dft", "known_error": "In our tests on 13 compounds of Ru, Rh or Os without moments, to which it gave under 2.3 eV, HSE06's gap was always wider than the measured one, by 0.35 eV on average."}, "notes": ["Coordinates of k are in the reciprocal axes of the conventional cell."], "values": {"band_gap_eV": 1.23, "gap_type": "direct", "valence_top_at": "zone-boundary point k = (0, 0, 0.5)", "conduction_bottom_at": "zone-boundary point k = (0, 0, 0.5)", "least_direct_gap_eV": 1.23, "band_gap_with_spin_orbit_eV": 1.23}, "structure": {"cell": {"a": 7.923, "b": 13.724, "c": 8.273, "beta": 108.65}, "sites": [["Ba", "4i", 0.2747, 0, 0.7894], ["Ba", "8j", 0.2428, 0.1726, 0.2106], ["Rh", "4g", 0, 0.333, 0], ["As", "2a", 0, 0, 0], ["Br", "2d", 0, 0.5, 0.5], ["Br", "4h", 0, 0.1642, 0.5]], "relaxed_in": "r²SCAN+rVV10", "starting_structure": "a calculated one from the Alexandria database"}, "ground_state": {"method": "r²SCAN+rVV10", "program": "dft", "energy_above_hull_meV_per_atom": 2, "band_gap_eV": 1.15, "magnetic_order": "none"}, "notes_on_the_results": {"notes": ["The valence bands are as high at a point near k = (0.08, 0, −0.23), to within 0.01 eV.", "Spin–orbit coupling doesn't change the gap in r²SCAN on this structure, and so is taken not to change HSE06's."]}, "run_times": {"this_property": ["HSE06 single point with band energies (12 atoms, 36 k-points, bands at 4 k-points): 25 s on 32 vCPUs (Intel Xeon).", "r²SCAN single point, 2 runs (12 atoms): 16 s (3×3×3 k-mesh) and 35 s (100 k-points) on 4 vCPUs (Intel Xeon).", "r²SCAN single point with band energies (12 atoms, 3×3×3 k-mesh, bands at 80 k-points): 9 s on 16 vCPUs (AMD EPYC).", "r²SCAN single point with band energies, 2 runs (12 atoms, 3×3×3 k-mesh): 22 s (bands at 25 k-points) and 22 s (bands at 22 k-points) on 4 vCPUs (Intel Xeon).", "r²SCAN+SOC single point with band energies (12 atoms, 3×3×3 k-mesh, with a search for the band edges over many further k-points): 15 s on 16 vCPUs (AMD EPYC).", "Together these used 26 vCPU-minutes.", "Of these, the runs added for a study of the band edges with spin–orbit coupling (methods run: r²SCAN, r²SCAN+SOC) used 13 vCPU-minutes.", "A calculation may also rest on runs that weren't added for it."]}}